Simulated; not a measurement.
{"formula": "K2HAsO4·6H2O", "space_group": "Cc", "property": "effective masses", "method": {"name": "r²SCAN without spin–orbit coupling or phonons, as the bare bands' conductivity masses, averaged over each edge's carriers at 300 K", "program": "The DFT code and BoltzTraP2 26.3.1", "known_error": "We have no test on bands as narrow as its holes', whose masses depend strongly on the functional, and whose real carriers often hop as small polarons, while in our tests the electrons' masses of 12 semiconductors were 8% off HSE06's."}, "notes": ["A carrier's mass is the harmonic mean over directions.", "The distance to the next band is the least at one k-point, among the states within 0.1 eV of the edge.", "A density-of-states mass gives the effective density of states at 300 K, and can lie under the conductivity mass where a band isn't parabolic.", "Values are capped at 50 mₑ. A heavier mass is only rough, and the interpolation's noise can make it far too light.", "Coordinates of k are in the reciprocal axes of the conventional cell.", "The remaining notes are on the crystal's structure and ground state.", "The gap in r²SCAN is typically 20 to 30% too narrow, by our tests."], "values": {"electron_mass_mₑ": 0.57, "electron_masses_by_direction_mₑ": {"along [10−1]": 0.56, "across that direction": 0.58}, "electron_density_of_states_mass_mₑ": 0.56, "effective_density_of_conduction_states_at_300_K_per_cm3": 1.1e+19, "conduction_bottom_at": "Γ", "distance_to_the_next_conduction_band_eV": 0.7, "hole_mass_mₑ": 30, "hole_masses_by_direction_mₑ": {"along a": 21, "along b": 28, "normal to the ab plane": "over 50"}, "hole_density_of_states_mass_mₑ": 15, "effective_density_of_valence_states_at_300_K_per_cm3": 1.4e+21, "valence_top_at": "zone-boundary point k = (0, 1, 0)", "distance_to_the_next_valence_band_eV": 0.0}, "structure": {"cell": {"a": 9.191, "b": 9.359, "c": 12.602, "beta": 94.16}, "sites": [["K", "4a", 0, 0.1312, 0], ["K", "4a", 0.1235, 0.2521, 0.7133], ["H", "4a", 0.0234, 0.0426, 0.2749], ["H", "4a", 0.0865, 0.2119, 0.4627], ["H", "4a", 0.158, 0.4565, 0.4626], ["H", "4a", 0.2085, 0.4835, 0.0776], ["H", "4a", 0.2255, 0.1249, 0.4848], ["H", "4a", 0.2642, 0.3293, 0.9481], ["H", "4a", 0.2855, 0.1393, 0.1616], ["H", "4a", 0.3038, 0.1367, 0.3339], ["H", "4a", 0.3362, 0.143, 0.0469], ["H", "4a", 0.3594, 0.2079, 0.8979], ["H", "4a", 0.3678, 0.4692, 0.2637], ["H", "4a", 0.3983, 0.0633, 0.64], ["H", "4a", 0.4267, 0.0346, 0.3831], ["As", "4a", 0.0802, 0.339, 0.2497], ["O", "4a", 0.026, 0.3651, 0.3735], ["O", "4a", 0.1303, 0.141, 0.5121], ["O", "4a", 0.1486, 0.1741, 0.237], ["O", "4a", 0.1866, 0.4701, 0.2107], ["O", "4a", 0.2373, 0.4944, 0.004], ["O", "4a", 0.2632, 0.2288, 0.9241], ["O", "4a", 0.3665, 0.1093, 0.1187], ["O", "4a", 0.3804, 0.1277, 0.3917], ["O", "4a", 0.4214, 0.1637, 0.6629], ["O", "4a", 0.4681, 0.4586, 0.295]], "relaxed_in": "r²SCAN", "starting_structure": "a calculated one from the Materials Project"}, "ground_state": {"method": "r²SCAN", "program": "dft", "energy_above_hull_meV_per_atom": 0, "magnetic_order": "none"}, "notes_on_the_results": {"notes": ["Holes, whose edge lies at the zone-boundary point k = (0, 1, 0): 21.3 mₑ along a, 27.9 along b and 63 normal to the ab plane, with a harmonic mean of 30.4. Their density-of-states mass, with all bands and valleys, is 14.6 mₑ. At the edge's own wavevector, the next band lies 0.03 eV lower. Among the states within 0.1 eV of the edge, that vertical distance falls to zero."]}, "run_times": {"this_property": ["r²SCAN single point with band energies, 6 runs (52 atoms, 18 k-points): from 11 s (bands at 5 k-points) to 2.0 min (bands at 320 k-points) on 16 vCPUs (AMD EPYC), summing to 6.9 min.", "BoltzTraP2, band interpolation and Boltzmann transport (52 atoms, 10 bands, 281 irreducible k-points): 11 s on 4 vCPUs (AMD EPYC).", "Together these used 1.9 vCPU-hours."]}}